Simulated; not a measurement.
{"formula": "Ag2HgSiS4", "space_group": "Pmn2_1", "property": "point defect", "of": {"defect": "Hg on Ag's site"}, "method": {"name": "r²SCAN supercell at one k-point, searched from several starting structures in PBEsol, corrected for its size, and set against HSE06's band edges", "program": "VASP 6.6.1, with our DFT code for the band edges and the permittivity, and pydefect 0.10.1 for the correction"}, "notes": ["Charges from +1 to −1 were calculated, in a supercell of 48 atoms whose images lie 9.7 Å apart. There, at one mean-value k-point, away from Γ, VASP relaxed twelve defect structures with PBEsol, and then, with r²SCAN, the best at each charge that the defect held. A relaxation stops, often at its first step in the second functional, once it is predicted to gain under 4 meV more in the first or 8 meV in the second, and that gain is counted. One that runs out of steps may have up to 50 meV left. The size correction (after Kumagai and Oba) uses a static permittivity of 9.7 to 16.7 by axis.", "The remaining notes are on the crystal's structure and ground state.", "r²SCAN puts Cu's and Ag's filled d levels too high, so such a compound's gap is typically 0.6 to 1.1 eV too narrow, and can close."], "caution": "Some of these results are doubtful; see the notes after them.", "values": {"host_band_gap_eV": 1.65, "stable_charges": [1, 0, -1], "transition_levels": [{"charges": "+1/0", "above_valence_band_eV": 1.64, "below_conduction_band_eV": 0.02, "kind": "shallow donor"}, {"charges": "0/-1", "above_valence_band_eV": 1.65, "below_conduction_band_eV": 0.01}], "formation_energy_with_fermi_level_at_valence_band_top_eV": {"+1": -0.62, "0": 1.02, "-1": 2.66}, "formation_energy_with_fermi_level_in_mid_gap_eV": 0.21, "growth_for_these_energies": {"favours_the_defect": "most", "chemical_potentials_from_elements_at_0_K_eV": {"Hg": 0.0, "Ag": -0.08}, "in_equilibrium_with": ["elemental Hg", "solid HgS from the Materials Project", "solid SiS₂ from the Materials Project"]}, "opposite_growth": {"chemical_potentials_from_elements_at_0_K_eV": {"Hg": -0.57, "Ag": -0.28}, "in_equilibrium_with": ["elemental S", "solid SiS₂ from the Materials Project", "solid Ag₁₀Si₃S₁₁ from the Materials Project"], "adds_to_formation_energy_eV": 0.38}}, "structure": {"cell": {"a": 7.665, "b": 7.04, "c": 6.636}, "sites": [["Ag", "4b", 0.2412, 0.1707, 0], ["Hg", "2a", 0, 0.3673, 0.4858], ["Si", "2a", 0, 0.6756, 0.9825], ["S", "2a", 0, 0.3913, 0.8726], ["S", "2a", 0, 0.6852, 0.3037], ["S", "4b", 0.2252, 0.827, 0.8778]], "relaxed_in": "r²SCAN", "starting_structure": "a guess, made by putting other elements into another crystal's structure, and relaxing or resizing it with learned potentials"}, "ground_state": {"method": "r²SCAN", "program": "our DFT code", "energy_above_hull_meV_per_atom": 0, "magnetic_order": "none"}, "notes_on_the_results": {"notes": ["Aligned by the mean electrostatic potential, HSE06's valence-band top lies 0.50 eV below r²SCAN's, and its conduction-band bottom 0.23 eV above r²SCAN's, whose gap is 0.93 eV with the supercell's settings. These values leave out spin–orbit coupling, which hardly changes the ground state's gap. Unless it is said below, a deep level stays put while those edges move, so its depth changes by that edge's shift.", "The level (+1/0) is shallow: no deeper state of its electron was found by a search that began in PBEsol, and a hydrogen-like model with a calculated band mass of 0.22 free-electron masses binds it by roughly 0.018 eV.", "At a charge of +1, it has 4 S at 2.54 to 2.61 Å, where Ag had 4 S at 2.52 to 2.58 Å. At a charge of −1, it has 4 S at 2.72 to 3.19 Å, 1 Ag at 2.79 Å and 1 Si at 3.17 Å, where Ag had 4 S at 2.52 to 2.58 Å (of which 1 S is now 3.52 Å away), and lies 1.2 Å off the site.", "With the Fermi level less than 0.62 eV above the valence-band top its energy is below zero, so it would form until it had pushed the Fermi level back.", "The level (0/−1) lies so near the conduction-band bottom that the charge −1 may not be stable. Only the nearest neighbours are listed, so longer bonds may be left out."], "on_the_method": {"known_error": "This sort of defect wasn't checked systematically, but donors' levels deeper than 0.1 eV were 0.4 eV from measured ones on average, and anion vacancies' 0.6 eV; formation energies were 0.5 eV off for Schottky and Frenkel pairs, nearly all in halides, and a like calculation of neutral oxygen vacancies was 0.8 eV off."}}, "run_times": {"this_property": ["Our DFT code, r²SCAN single point (16 atoms, 36 k-points): 14 s on 4 vCPUs (AMD EPYC).", "Our DFT code, HSE06 single point (16 atoms, 54 k-points): 2.8 min on 16 vCPUs (AMD EPYC).", "Our DFT code, r²SCAN single point with band energies (16 atoms, 54 k-points, bands at 4 k-points): 20 s on 4 vCPUs (AMD EPYC).", "Our DFT code, r²SCAN DFPT Γ-point phonons, permittivity and Born charges with their ground state (16 atoms, 72 k-points, 294-point k-mesh for the density and further k-points of its own for the field's response): 4.0 min on 16 vCPUs (AMD EPYC).", "Our DFT code, r²SCAN DFPT Γ-point phonons with their ground state (16 atoms, 250 k-points): 3.8 min on 16 vCPUs (AMD EPYC).", "pydefect, finite-size charge corrections, 18 runs: 2 to 3 s each on 4 vCPUs (AMD EPYC), summing to 45 s.", "Its runs, timed or not, include those on the perfect crystal, and any on an element, but not those behind its hull of competing phases."]}}